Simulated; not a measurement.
{"formula": "Sr4GaTaO8", "space_group": "Cmmm", "property": "Seebeck coefficient against doping and temperature", "of": {"carriers": "holes"}, "method": {"name": "Boltzmann equation at a constant relaxation time, on HSE06's bands with spin–orbit coupling, as our own script fitted them to its levels and r²SCAN's", "program": "The DFT code and BoltzTraP2 26.3.1", "known_error": "In our only tests with gaps over 1 eV in r²SCAN, on three oxides and TiCoSb, whose gaps reach 2.2 eV, it fell short of all 14 measured coefficients, typically by a third."}, "notes": ["BoltzTraP2 interpolated the bands from 185 k-points that symmetry leaves distinct, and misses further points near the edges by about 1 meV.", "Each mass is that of one parabolic band with as many holes and the same conductivity or Seebeck coefficient.", "The values without an axis are for grains of all orientations side by side.", "While one sign of carrier conducts, the coefficient depends on how the relaxation time changes with energy, and not on its length. The second set of values has scattering in proportion to the density of states, which in doped crystals missed measurements by more, nearly always falling short, and sometimes had the wrong sign.", "Doping only moves the Fermi level in the static crystal's bands, which is crude at 10²¹ per cm³. Phonon drag and polarons are left out, and whether the crystal can be so doped or so heated isn't calculated.", "The remaining notes are on the crystal's structure and ground state.", "In a wide-gap oxide of Ti, V, Nb, Ta, Mo or W, the gap in r²SCAN is typically 0 to 15% below the measured edge of absorption, by our tests."], "caution": "Some of these results are doubtful; see the notes after them.", "structure": {"cell": {"a": 5.564, "b": 12.619, "c": 5.555}, "sites": [["Sr", "4i", 0, 0.3515, 0], ["Sr", "4j", 0, 0.1446, 0.5], ["Ga", "2a", 0, 0, 0], ["Ta", "2c", 0.5, 0, 0.5], ["O", "4i", 0, 0.1589, 0], ["O", "4j", 0, 0.34, 0.5], ["O", "8o", 0.2508, 0, 0.2518]], "relaxed_in": "r²SCAN", "starting_structure": "a guess, made by putting other elements into another crystal's structure, and relaxing or resizing it with learned potentials"}, "values": {"net_doping_per_cm3": [1e+18, 1e+19, 1e+20, 1e+21], "seebeck_coefficient_microvolt_per_K": {"300 K": [642, 444, 252, 95], "600 K": [734, 536, 339, 154], "900 K": [782, 584, 386, 194]}, "seebeck_coefficient_with_scattering_by_density_of_states_microvolt_per_K": {"300 K": [571, 374, 189, 49], "600 K": [670, 472, 276, 98], "900 K": [723, 525, 328, 138]}, "seebeck_coefficient_by_axis_microvolt_per_K": {"a": {"300 K": [634, 436, 244, 87], "600 K": [724, 526, 329, 145], "900 K": [772, 574, 376, 184]}, "b": {"300 K": [644, 446, 253, 85], "600 K": [721, 523, 325, 134], "900 K": [763, 565, 367, 172]}, "c": {"300 K": [741, 545, 362, 166], "600 K": [828, 630, 431, 224], "900 K": [854, 656, 457, 255]}}, "conductivity_over_relaxation_time_1e18_per_ohm_m_s": {"300 K": [0.015, 0.15, 1.5, 13], "600 K": [0.013, 0.13, 1.2, 11], "900 K": [0.0098, 0.098, 0.97, 8.7]}, "conductivity_over_relaxation_time_by_axis_1e18_per_ohm_m_s": {"a": {"300 K": [0.029, 0.29, 2.8, 22], "600 K": [0.022, 0.22, 2.2, 18], "900 K": [0.016, 0.16, 1.6, 14]}, "b": {"300 K": [0.015, 0.15, 1.5, 13], "600 K": [0.012, 0.12, 1.2, 9.9], "900 K": [0.0086, 0.086, 0.84, 7.3]}, "c": {"300 K": [0.0021, 0.021, 0.22, 4.4], "600 K": [0.004, 0.04, 0.41, 5.0], "900 K": [0.0046, 0.046, 0.46, 4.8]}}, "fermi_level_below_the_valence_band_top_eV": {"300 K": [-0.13, -0.07, 0.0, 0.1], "600 K": [-0.32, -0.2, -0.07, 0.07], "900 K": [-0.53, -0.36, -0.18, 0.02]}, "conductivity_mass_in_electron_masses": {"300 K": [1.8, 1.8, 1.9, 2.1], "600 K": [2.2, 2.2, 2.3, 2.5], "900 K": [2.9, 2.9, 2.9, 3.2]}, "seebeck_mass_in_electron_masses": {"300 K": [3.2, 3.2, 3.2, 3.4], "600 K": [3.2, 3.2, 3.2, 3.2], "900 K": [3.1, 3.1, 3.1, 3.0]}, "highest_power_factor_over_relaxation_time_1e10_W_per_m_K2_s": {"300 K": 13, "600 K": 26, "900 K": 33}, "doping_at_that_power_factor_per_cm3": {"300 K": 5e+20, "600 K": 8e+20, "900 K": 1e+21}, "seebeck_coefficient_at_that_power_factor_microvolt_per_K": {"300 K": 140, "600 K": 168, "900 K": 194}, "gap_of_these_bands_eV": 5.15}, "ground_state": {"method": "r²SCAN", "program": "dft", "energy_above_hull_meV_per_atom": 0, "magnetic_order": "none"}, "notes_on_the_results": {"notes": ["The bands are r²SCAN's, corrected by a fit to HSE06's own levels at 38 k-points. Near the edges the fit misses a point that is left out of it by about 3 meV, on average.", "The bands have a gap of 5.15 eV, against a gap of 4.10 eV in r²SCAN with spin–orbit coupling.", "Within 0.3 eV of their top, the valence bands have maxima at the zone-boundary point k = (0, 1, 0.5) (one valley), at Γ (one valley, 0.07 eV lower), at Γ (one valley, 0.15 eV lower) and at the zone-boundary point k = (0, 1, 0.5) (one valley, 0.27 eV lower). Here k is in the reciprocal axes of the conventional cell. Valleys with a barrier of under 15 meV between them count as one.", "The highest power factor is sought among the dopings of 10¹⁷ to 10²¹ per cm³ that give the coefficient the carriers' own sign, and leave the Fermi level within 0.5 eV of the gap. At 900 K it is still rising at one of those limits."]}, "run_times": {"this_property": ["r²SCAN+SOC single point with band energies, 7 runs (14 atoms, 48 k-points): from 8 s (bands at 4 k-points) to 37 s (bands at 75 k-points) on 16 vCPUs, summing to 2.0 min.", "Gaussian-process model of a hybrid's correction to the bands, 3 runs: 2 s each on 4 vCPUs (AMD EPYC), summing to 6 s.", "HSE06+SOC single point with band energies, 2 runs (14 atoms, 3×3×3 k-mesh, light settings): 61 s (bands at 12 k-points) and 75 s (bands at 18 k-points) on 16 vCPUs (AMD EPYC).", "BoltzTraP2, band interpolation and Boltzmann transport (14 atoms, 14 bands, 185 irreducible k-points): 5 s on 4 vCPUs (AMD EPYC).", "BoltzTraP2, band interpolation and search for valleys (14 atoms, 14 bands, 185 irreducible k-points): 2 s on 4 vCPUs (AMD EPYC).", "Together these used 70 vCPU-minutes."]}}